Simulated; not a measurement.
{"series": "Scattering at Cu3Al(100), with about 8 annealed adsorbed atoms on each nm²", "what_changes": "the element", "about": "These values are gathered from the members' own records, and the series may have further members that aren't given here. A pair of members is compared in the methods that have both. The methods disagree on it if two put it in opposite orders, each by more than any stated margin, and it's otherwise too close to tell if one is within that margin. Signs are counted likewise. A percentage is null where the mean size is within the margin. Agreement between methods doesn't show that they're right.", "quantities": [{"quantity": "drift_lost", "methods_and_checks": ["Plane-wave PAW DFT in the DFT code gave the probabilities with which the face reflects each Bloch state at the Fermi level of a half-infinite crystal into each other one. Boltzmann's equation then gave what that costs a current along the face, with the crystal's own band velocities and one mean free path for all states. Nothing is fitted. Structures were relaxed in r²SCAN (with rVV10 under a sheet), in cells about 1 nm wide, but for steps and ordered layers. A learned potential first relaxed any defects and roughness, and annealed or melted any cover that was laid at random, which may have ordered. All methods share those structures. Faces and their endings were chosen by their geometry, and not by their energies. drift_lost is 0 for a face that keeps every electron's velocity along it, and 1 for a diffuse one, and it passes 1 where electrons are turned back. One minus it is the specularity that gives a thick film the same resistivity under Fuchs' boundary condition on this crystal's own Fermi surface. That isn't the one that the free-electron formula would fit, nor the share that keeps its wavevector. The added resistivity times the thickness is for one such face on a film that is much thicker than the mean free path, and doesn't depend on that path. Both are means over the current's directions in the face, unless one is named. A point defect's cross-section is the rise in drift_lost over the flat bare face's, times the area for each defect. The atoms are frozen. Left out are roughness on scales beyond the cell, any conduction by surface states or by a covering layer itself, collisions while an electron lingers at the face, and a thin film's own quantised bands. This method missed its lab check. The main method differed from 14 measured rises in resistivity of thin single-crystal films, of 6 elemental metals, by a factor of 1.8 on average (all too low), with a guessed roughness or cover and the other face diffuse. In the one magnet it was over fourfold too low. It differed from 12 measured effects of covering or roughening a face by a factor of 2.0 on average, and on differences between one metal's covers did hardly better than predicting none. Nearly all of those measurements are from one laboratory. No compound has a firm check. Earlier calculations of scattering at faces missed too. For adsorbates in eight small cells, a cutoff of 570 eV, a thicker slab and a denser self-consistent mesh each moved drift_lost by at most 1.5%, four times the summed k-points by at most 3% (but one bare face's by 7%), and a deeper and finer relaxation by at most 6%. Cells 1.5 times as wide moved it by at most 3% for four rough faces and by +13% for an oxidised one, and raised four lone adsorbates' cross-sections by 0 to 23%. A smearing of 0.2 eV can itself change a face's reflections. Quantum wave packets, in tight-binding models fitted to DFT, were run on wide unrelaxed films 4 to 10 nm thick, with a lifetime of 15 fs. Their rise over the bulk's resistivity was the following multiple of this model's for the same finite film: 1.07 to 1.4 for rough Cu(111) and Cu(100), 1.4 to 1.6 for rough Rh(111), 1.6 to 2.4 for rough Mo(100), 0.8 to 0.9 for flat Cu(111), 1.2 to 1.3 for flat Rh(111), and 1.6 to 1.9 for flat Mo(100). On flat Cu(100) they gave a rise of 2 to 4%, where this model gives under 0.5%."], "members": [{"member": "flat and bare", "r²SCAN": 0.105, "LAK": 0.104}, {"member": "about 8 O atoms on each nm², laid at random and annealed", "r²SCAN": 0.698, "PBEsol": 0.688, "LAK": 0.697}]}]}